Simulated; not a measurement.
{"material": "amorphous SiO₂/largely crystalline HfO₂ with an oxide layer of 75% Be and 25% Ce", "family": "dipole layers between amorphous silica and largely crystalline hafnia", "design": {"dopant": "Be", "codopant": "Ce", "share": 25}, "added_cations_1e14_per_cm2": {"Be": 5.44, "Ce": 1.81}, "method": "Learned potentials made this structure. NEP89 quenched the two films, and PET-MAD relaxed them, and then, with every mass set to 25 u, melted the middle of the stack at 5000 K, held it at 3200 K for 4.5 ps, cooled it to 1400 K in 9 ps and then to 100 K, and relaxed it. r²SCAN at 500 eV (PAW, Γ point, dipole correction) then relaxed it for up to 12 steps, towards 0.12 eV/Å. Atoms tagged 0 stayed where the potentials put them, and those tagged 2 moved as one body. The undoped stacks' and crystalline oxides' values were calculated beforehand in the DFT code, with the same PAW files. A threshold shift is the vacuum step of a blank, which is the same stack with a layer of HfO₂, less this stack's.", "check_against_measurements": "This method missed its check: for six elements, differences between mean shifts were 0.32 V off, where 0.25 was allowed and predicting no change gives 0.44. That supports a large change's direction, and not its size. The other quantities are unchecked. No measured shift was compared for Be. No measured shift was compared for Ce.", "limits": "There is no silicon channel, gate metal or fixed charge, and the layer was put at the interface by hand. The potentials have no explicit long-range electrostatics. PET-MAD's energies favour large dipoles more than r²SCAN's do, so it probably exaggerates differences between layers. The slab's free faces can set its gap. The melt's height is fixed by an assumed volume for each oxide, which the added thickness mostly repeats.", "note": "This is one small glass. Its step scatters from glass to glass by 0.6 to 1.2 V, depending on the layer, so only the mean of many is a prediction. A state's shares are as the DFT code divides it among the atoms, and another division would give other shares.", "zero_of_the_shifts": "The blank only adds HfO₂ to HfO₂, which should shift nothing, yet its vacuum step lies 0.26 ± 0.05 V from that of the stack with no layer, for an unknown cause. So the zero of these shifts is unsure by about that much, and those from the blank were mostly more negative than the measured ones. This layer's mean shift is negative from the blank and positive from the stack with no layer, so the calculation doesn't show which way it moves a threshold.", "threshold_shift_of_all_cells_V": {"mean": -0.1, "standard_error": 0.067, "cells": 124, "mean_from_the_stack_with_no_layer": 0.153}, "r2SCAN": {"vacuum_step_hafnia_less_silica_eV": -1.164, "slab_gap_eV": 1.127, "highest_filled_state_shares": {"O": 0.94, "Si": 0.0, "Hf": 0.04, "Be": 0.02, "Ce": 0.0}, "lowest_empty_state_shares": {"O": 0.03, "Si": 0.0, "Hf": 0.0, "Be": 0.0, "Ce": 0.97}, "threshold_shift_V": -0.329, "largest_force_left_eV_per_angstrom": 0.162, "dopants": {"Be": {"effective_coordination_number": 2.95, "oxygen_bond_angstrom": 1.566, "share_of_its_oxygens_on_Si": 0.47, "share_of_its_oxygens_on_Hf": 0.53}, "Ce": {"effective_coordination_number": 3.56, "oxygen_bond_angstrom": 2.13, "share_of_its_oxygens_on_Si": 0.62, "share_of_its_oxygens_on_Hf": 0.38}}, "Si_O_Si_bridges": 41, "oxygens_on_one_Si": 14, "O_O_bonds": 0}, "HSE06_on_that_structure": {"vacuum_step_hafnia_less_silica_eV": -1.245, "slab_gap_eV": 2.634}, "structure_from_the_learned_potentials": {"cell_angstrom": [10.5, 10.5, 28.0], "elements": "O Si Si O O Si Si O O Si O O Si O O O O O Si O O O O O O O O O Si O O Si O O O Si Si O O O Si O O O Si O O Si O O Si Si Si O Si O O O O Si O O Si Si Si O Si Si O O O O Hf Hf O Hf Hf O O O Hf Hf O O O O O O O O O O Hf O O O Hf Hf Hf O O O O O O Hf O Hf O O O O O O O O O Hf Hf Hf O O O Hf O O O Hf O O Hf Hf Hf O O Hf O O Hf O O Hf O Hf Be Be Ce Be O O O Be O Ce Be O O O Be O O O", "tags": "100010111110100100110000101010101110111100001000010111000110101000100110121112112212122212122221121221112221121211222221211111121211212222111122111111111111111111", "positions_angstrom": [[10.433, 0.285, 9.721], [2.773, 7.508, 6.082], [5.548, 6.995, 6.886], [3.584, 1.217, 7.827], [2.402, 2.717, 9.678], [3.217, 6.475, 8.592], [10.08, 5.189, 10.655], [2.043, 10.146, 15.065], [3.288, 0.3, 10.273], [3.011, 10.194, 11.764], [7.638, 2.633, 9.157], [2.497, 7.604, 7.681], [0.465, 9.696, 15.285], [8.548, 8.969, 5.924], [0.393, 4.509, 6.66], [1.382, 10.144, 11.966], [6.854, 7.806, 7.398], [10.115, 5.268, 9.024], [3.55, 1.613, 9.39], [3.661, 8.737, 11.788], [9.142, 8.653, 8.494], [6.147, 5.694, 6.124], [2.276, 0.732, 5.694], [8.913, 0.657, 7.461], [1.04, 4.609, 11.037], [10.33, 0.14, 5.317], [0.437, 9.247, 16.903], [8.212, 4.478, 7.368], [7.773, 0.584, 11.506], [4.796, 1.503, 5.544], [8.932, 4.21, 11.244], [2.027, 4.667, 6.614], [3.194, 6.713, 10.178], [7.374, 2.097, 11.906], [5.01, 2.19, 9.83], [0.05, 9.358, 8.915], [6.121, 3.265, 9.385], [10.471, 8.525, 14.354], [3.625, 0.652, 12.901], [9.293, 0.256, 11.996], [6.69, 4.342, 6.825], [7.545, 0.778, 5.201], [4.416, 7.71, 5.93], [2.776, 3.269, 6.204], [7.496, 3.72, 11.776], [5.593, 3.934, 7.967], [2.401, 5.958, 5.646], [9.656, 5.201, 7.476], [9.346, 6.672, 6.865], [7.188, 4.354, 13.239], [8.824, 0.057, 5.929], [1.785, 3.177, 11.13], [0.229, 0.564, 11.294], [0.721, 8.365, 10.027], [1.202, 10.078, 6.022], [2.55, 5.073, 8.102], [4.798, 6.534, 8.246], [9.844, 6.66, 11.306], [2.955, 3.2, 12.204], [6.364, 1.635, 5.958], [6.384, 4.224, 10.674], [6.475, 1.238, 7.54], [7.473, 5.689, 14.152], [3.366, 1.736, 6.311], [7.773, 1.135, 8.523], [0.888, 9.844, 7.612], [4.226, 7.281, 11.335], [8.456, 7.984, 7.19], [6.737, 3.186, 5.713], [4.166, 6.337, 12.619], [7.663, 0.231, 9.871], [1.851, 8.677, 5.428], [4.527, 3.458, 18.655], [4.503, 2.196, 22.374], [6.139, 5.711, 15.208], [8.109, 3.3, 18.689], [9.701, 5.71, 16.795], [2.752, 1.048, 22.798], [3.022, 2.115, 18.904], [4.523, 2.529, 14.195], [2.75, 10.113, 21.27], [6.255, 10.112, 21.268], [6.917, 9.88, 12.136], [4.503, 3.449, 20.792], [5.279, 7.647, 16.61], [6.255, 8.739, 22.738], [9.753, 8.738, 22.75], [8.014, 8.701, 20.787], [6.138, 7.482, 18.939], [2.75, 6.3, 22.799], [6.187, 9.98, 19.087], [4.503, 0.724, 20.983], [9.75, 4.858, 21.274], [8.002, 5.977, 20.979], [6.254, 1.047, 22.797], [2.701, 9.879, 19.063], [7.864, 8.674, 18.695], [4.502, 7.446, 22.37], [2.274, 5.638, 16.94], [0.994, 8.7, 20.787], [8.005, 3.451, 20.79], [7.925, 4.626, 17.166], [8.041, 1.93, 17.102], [8.317, 7.122, 17.533], [1.002, 0.728, 20.981], [2.749, 4.86, 21.277], [4.501, 5.974, 20.984], [1.011, 3.148, 18.688], [6.286, 4.712, 19.156], [6.254, 3.488, 22.745], [4.592, 5.07, 17.278], [8.005, 0.727, 20.978], [2.902, 7.512, 17.946], [7.871, 9.971, 17.2], [1.001, 3.449, 20.794], [2.748, 8.74, 22.738], [6.252, 6.299, 22.797], [8.005, 2.194, 22.372], [6.252, 4.861, 21.274], [4.594, 4.097, 15.365], [4.504, 8.699, 20.787], [0.631, 4.249, 17.079], [6.235, 2.188, 19.011], [6.456, 6.044, 17.558], [5.088, 2.526, 16.751], [9.752, 9.634, 19.095], [9.718, 4.547, 19.187], [8.004, 7.446, 22.37], [0.908, 6.342, 15.588], [9.748, 3.486, 22.748], [6.324, 0.905, 17.515], [1.109, 8.433, 18.592], [0.999, 7.447, 22.371], [2.64, 4.634, 18.978], [9.749, 6.295, 22.799], [9.753, 10.108, 21.272], [9.752, 1.043, 22.799], [1.0, 5.975, 20.983], [4.536, 8.689, 18.273], [9.775, 2.026, 18.888], [10.065, 0.538, 15.403], [9.668, 0.605, 17.364], [2.752, 3.489, 22.75], [1.002, 2.194, 22.376], [2.375, 0.801, 18.519], [4.879, 6.813, 15.409], [3.205, 1.216, 15.626], [2.905, 6.424, 13.445], [8.851, 5.689, 14.937], [3.532, 6.079, 15.054], [5.766, 7.443, 10.791], [3.807, 2.168, 12.873], [2.818, 3.663, 16.016], [7.637, 7.998, 11.466], [0.736, 7.498, 11.392], [0.542, 6.656, 18.101], [1.265, 1.264, 17.535], [4.559, 10.356, 16.988], [0.704, 7.188, 14.238], [0.607, 2.11, 11.501], [1.529, 6.973, 12.91], [7.337, 7.01, 13.23]]}, "structure_after_r2SCAN": {"cell_angstrom": [10.5, 10.5, 28.0], "elements": "O Si Si O O Si Si O O Si O O Si O O O O O Si O O O O O O O O O Si O O Si O O O Si Si O O O Si O O O Si O O Si O O Si Si Si O Si O O O O Si O O Si Si Si O Si Si O O O O Hf Hf O Hf Hf O O O Hf Hf O O O O O O O O O O Hf O O O Hf Hf Hf O O O O O O Hf O Hf O O O O O O O O O Hf Hf Hf O O O Hf O O O Hf O O Hf Hf Hf O O Hf O O Hf O O Hf O Hf Be Be Ce Be O O O Be O Ce Be O O O Be O O O", "tags": "100010111110100100110000101010101110111100001000010111000110101000100110121112112212122212122221121221112221121211222221211111121211212222111122111111111111111111", "positions_angstrom": [[10.37, 0.307, 9.677], [2.773, 7.508, 6.082], [5.548, 6.995, 6.886], [3.584, 1.217, 7.827], [2.37, 2.831, 9.588], [3.217, 6.475, 8.592], [10.0, 5.213, 10.641], [1.44, 10.083, 14.699], [3.136, 0.395, 10.201], [2.849, 10.278, 11.664], [7.628, 2.631, 9.154], [2.497, 7.604, 7.681], [-0.17, 9.75, 14.84], [8.548, 8.969, 5.924], [0.393, 4.509, 6.66], [1.245, 10.202, 11.899], [6.854, 7.806, 7.398], [10.115, 5.268, 9.024], [3.502, 1.699, 9.35], [3.546, 8.86, 11.714], [9.142, 8.653, 8.494], [6.147, 5.694, 6.124], [2.276, 0.732, 5.694], [8.913, 0.657, 7.461], [0.981, 4.706, 11.06], [10.33, 0.14, 5.317], [-0.292, 9.32, 16.455], [8.212, 4.478, 7.368], [7.694, 0.67, 11.494], [4.796, 1.503, 5.544], [8.895, 4.189, 11.227], [2.027, 4.667, 6.614], [3.164, 6.715, 10.183], [7.225, 2.162, 11.835], [4.97, 2.215, 9.841], [0.05, 9.358, 8.915], [6.103, 3.261, 9.361], [9.871, 8.582, 13.85], [3.441, 0.784, 12.784], [9.229, 0.458, 11.95], [6.69, 4.342, 6.825], [7.545, 0.778, 5.201], [4.416, 7.71, 5.93], [2.776, 3.269, 6.204], [7.415, 3.768, 11.703], [5.593, 3.934, 7.967], [2.401, 5.958, 5.646], [9.656, 5.201, 7.476], [9.346, 6.672, 6.865], [7.011, 4.407, 13.107], [8.824, 0.057, 5.929], [1.78, 3.298, 11.049], [0.153, 0.678, 11.225], [0.709, 8.378, 10.012], [1.202, 10.078, 6.022], [2.55, 5.073, 8.102], [4.798, 6.534, 8.246], [9.659, 6.7, 11.215], [3.009, 3.349, 12.056], [6.364, 1.635, 5.958], [6.361, 4.307, 10.57], [6.475, 1.238, 7.54], [7.071, 5.742, 14.006], [3.366, 1.736, 6.311], [7.773, 1.135, 8.523], [0.888, 9.844, 7.612], [4.13, 7.404, 11.322], [8.456, 7.984, 7.19], [6.737, 3.186, 5.713], [3.981, 6.583, 12.701], [7.601, 0.234, 9.874], [1.851, 8.677, 5.428], [3.943, 3.558, 18.282], [3.906, 2.367, 21.947], [5.634, 5.713, 14.891], [7.499, 3.403, 18.268], [9.208, 5.807, 16.654], [2.155, 1.218, 22.371], [2.385, 2.266, 18.488], [4.727, 2.606, 13.868], [2.153, 10.284, 20.843], [5.658, 10.283, 20.842], [6.874, 9.97, 12.174], [3.906, 3.62, 20.365], [4.63, 7.656, 16.162], [5.658, 8.91, 22.312], [9.156, 8.909, 22.323], [7.417, 8.872, 20.36], [5.542, 7.626, 18.494], [2.154, 6.471, 22.372], [5.603, 10.124, 18.666], [3.906, 0.895, 20.556], [9.153, 5.029, 20.848], [7.405, 6.148, 20.552], [5.657, 1.218, 22.37], [2.129, 10.057, 18.627], [7.279, 8.814, 18.279], [3.905, 7.617, 21.944], [1.79, 5.955, 16.719], [0.398, 8.871, 20.36], [7.408, 3.622, 20.363], [7.342, 4.73, 16.786], [7.436, 2.052, 16.661], [7.727, 7.199, 17.229], [0.405, 0.899, 20.554], [2.152, 5.031, 20.85], [3.904, 6.145, 20.557], [0.452, 3.25, 18.284], [5.661, 4.855, 18.73], [5.657, 3.659, 22.318], [3.905, 5.066, 16.854], [7.408, 0.898, 20.552], [2.305, 7.728, 17.608], [7.275, 10.079, 16.764], [0.404, 3.62, 20.368], [2.151, 8.911, 22.312], [5.656, 6.47, 22.37], [7.408, 2.365, 21.945], [5.656, 5.032, 20.847], [4.023, 4.038, 14.953], [3.907, 8.87, 20.36], [0.324, 4.42, 16.686], [5.664, 2.308, 18.606], [5.867, 6.148, 17.146], [4.413, 2.577, 16.423], [9.154, 9.825, 18.671], [9.136, 4.726, 18.672], [7.407, 7.617, 21.943], [0.408, 6.627, 15.392], [9.151, 3.657, 22.321], [5.743, 1.028, 17.094], [0.489, 8.69, 18.2], [0.402, 7.618, 21.944], [2.09, 4.803, 18.636], [9.152, 6.466, 22.372], [9.156, 10.279, 20.845], [9.155, 1.214, 22.373], [0.403, 6.146, 20.556], [3.988, 8.818, 17.85], [9.178, 2.196, 18.43], [9.474, 0.622, 14.93], [9.066, 0.742, 16.894], [2.155, 3.66, 22.323], [0.405, 2.364, 21.95], [1.784, 0.948, 18.065], [4.348, 6.794, 14.92], [2.757, 1.126, 15.07], [2.55, 6.506, 13.293], [8.441, 5.861, 14.78], [2.935, 6.011, 14.786], [5.653, 7.58, 10.764], [3.896, 2.278, 12.655], [2.274, 3.144, 15.013], [7.554, 8.101, 11.46], [0.57, 7.552, 11.332], [-0.004, 6.856, 17.889], [0.633, 1.343, 17.149], [4.055, 10.394, 16.526], [0.251, 7.305, 13.993], [0.643, 2.191, 11.421], [1.242, 7.097, 12.758], [6.956, 7.062, 13.075]]}, "run_times": ["melt and quench of 2 cells with the learned potential PET-MAD, 64 runs (162 atoms): 1,854 to 4,591 s each on 4 vCPUs (AMD EPYC, Intel Xeon).", "r²SCAN relaxation, 128 runs (162 atoms): 320 to 6,192 s each on 16 vCPUs (AMD EPYC, Intel Xeon).", "HSE06 single point, 4 runs (162 atoms): 455 to 1,738 s each on 16 vCPUs (AMD EPYC, Intel Xeon)."]}